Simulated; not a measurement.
{"formula": "Eu3Bi2S4F4", "space_group": "I4/mmm", "property": "orbital make-up of the electronic states", "method": {"name": "r²SCAN+rVV10, with Löwdin's projections of the states", "program": "our DFT code", "known_error": "In our tests on 61 crystals, our DFT code and VASP agreed within 0.05 eV on a centre and 1 point on a share nine times in ten, but another choice of orbitals often changes a share by 10 to 60% of itself, and typically moves a centre by 0.1 eV, or by 0.3 for an early metal's d and 0.7 for a metal's p."}, "notes": ["Our DFT code projects the states on free atoms' orbitals, made orthogonal by Löwdin's method, and our own script averages over energy, so counts and shares are approximate.", "A shell's centre is the mean energy of the middle 80% of its filled states, over all its element's atoms, and its marks are the means around their 10% and 90% points. Its count includes its share of the bonds, so a formally empty shell has one too.", "What a shell has below the lowest energy that is counted, as in the 2s bands of N, O and F, is left out, so its count can be short.", "Energies are from the Fermi level, and states are counted down to −12 eV, or −17 for Bi 6s. A shell may have gaps between its marks, so its centre is a mean and needn't be a level. Weight in a distant band can pull a mark far out, and the centre too.", "Densities of states are of both spins, and are converged to about 5%, except beside narrow peaks and in dips. Those at the Fermi level are averaged over about 0.1 eV, so beside a steep edge they take in its tail.", "The rest of the states lies in shells that aren't named, such as most elements' outer s, or in no orbital, as between the atoms. Most metals' empty p shells aren't projected on, so their neighbours' counts and shares take in part of that weight.", "The d shell of Eu is wide enough to take in part of the neighbours' states, so its weight in the filled states and at the Fermi level can be too high.", "These states are calculated without spin–orbit coupling, which would split Bi 6p and Eu 4f.", "The remaining notes are on the crystal's structure and ground state.", "r²SCAN puts Eu's filled 4f levels too high, which narrows the gap of a compound of divalent Eu or closes it, and its volume can be 5% too small."], "caution": "The crystal's structure or ground state is in some doubt; see the notes after the results.", "values": {"filled_shells": {"Eu 5d": {"electrons_per_atom": 0.9, "centre_eV": -5.59, "lower_mark_eV": -7.6, "upper_mark_eV": -2.7}, "Eu 4f": {"electrons_per_atom": 6.8, "centre_eV": -0.36, "lower_mark_eV": -0.7, "upper_mark_eV": -0.1}, "Bi 6s": {"electrons_per_atom": 1.9, "centre_eV": -11.38, "lower_mark_eV": -14.9, "upper_mark_eV": -4.8}, "Bi 6p": {"electrons_per_atom": 2.0, "centre_eV": -4.55, "lower_mark_eV": -6.3, "upper_mark_eV": -1.2}, "S 3p": {"electrons_per_atom": 4.6, "centre_eV": -3.68, "lower_mark_eV": -5.8, "upper_mark_eV": -2.5}, "F 2p": {"electrons_per_atom": 5.5, "centre_eV": -6.8, "lower_mark_eV": -7.6, "upper_mark_eV": -6.1}}, "states_at_the_fermi_level_per_eV_per_atom": null, "mean_states_per_eV_per_atom_in_ranges_from_the_fermi_level": {"−1.5 to 0 eV": 1.08, "−0.3 to 0 eV": 2.26, "0 to 0.3 eV": null, "0 to 1.5 eV": 0.17}, "shares_at_the_fermi_level_percent": {"Eu 4f": 87, "Bi 6p": 8, "S 3p": 2, "F 2p": 1, "Eu 5d": 1, "the rest": 2}, "states_at_the_fermi_level_per_eV_per_atom_of_its_element": null}, "structure": {"cell": {"a": 4.044, "c": 32.041}, "sites": [["Eu", "2a", 0, 0, 0], ["Eu", "4e", 0, 0, 0.4076], ["Bi", "4e", 0, 0, 0.1994], ["S", "4e", 0, 0, 0.1194], ["S", "4e", 0, 0, 0.3005], ["F", "8g", 0, 0.5, 0.0427]], "relaxed_in": "r²SCAN+rVV10", "starting_structure": "a calculated one from the Open Quantum Materials Database"}, "ground_state": {"method": "r²SCAN+rVV10", "program": "our DFT code", "energy_above_hull_meV_per_atom": 16, "magnetic_order": "ferromagnetic", "kind_of_order_is_decided_in_this_method": false}, "notes_on_the_results": {"notes": ["No value is given for the mean density of states from 0 to 0.3 eV, since the k-mesh may be too coarse for it.", "No value is given for the states at the Fermi level, since the states vary too steeply with energy there for an average to describe them.", "Within 1.5 eV of the Fermi level the density of states, per eV and atom and averaged over about 0.1 eV, is highest (3.57) at −0.40 eV. It stays above half of that from −0.53 to −0.12 eV. Unaveraged, it is under 0.002, as in a gap or a very light band, from about −1.71 to −0.76 eV.", "The remaining notes are on the crystal's structure and ground state.", "The magnetic order is undecided, since the lowest states are too close to rank with confidence.", "r²SCAN+rVV10 can choose the wrong magnetic order in a metal."]}, "run_times": {"this_property": ["Our DFT code, r²SCAN+rVV10 single point with density of states (13 atoms, 9×9×9 k-mesh, 16×16×16 k-mesh for the density of states, spin-polarised): 2.0 min on 16 vCPUs (AMD EPYC)."]}}